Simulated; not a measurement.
{"formula": "Mn6OF11", "space_group": "C2", "property": "electric field gradients and quadrupole couplings", "method": {"name": "r²SCAN+U (U = 1.7 eV on Mn)", "program": "dft", "known_error": "In our tests on 74 crystals, none a known magnet or with a U, 83 quadrupole couplings lay typically 10% from the measured ones, but small ones can be far off, and in four salts with nearly degenerate d orbitals Fe's Mössbauer splittings were mostly 1.6 to 3 times too large."}, "notes": ["The gradients are for atoms at rest. Vzz is the tensor's principal value of largest size. A coupling is the size of eQVzz/h, for the isotope's tabulated quadrupole moment Q (Stone, IAEA, INDC(NDS)-0833, 2021). A site's number counts its element's sites in the structure's order.", "The gradients are those of the magnetic state, whose order, uneven filling of the orbitals or slight distortion can give a site a gradient or an asymmetry that the structure's symmetry forbids. Where it makes a site's atoms differ, the largest is given. An NQR line leaves out the hyperfine field of that order, which would split it.", "The remaining notes are on the crystal's structure and ground state.", "In our tests on five chlorides and bromides, the gap in r²SCAN with a U was up to 1.5 eV too narrow. We have tested no fluoride, whose gap may be several eV too narrow.", "r²SCAN+U can choose the wrong magnetic order, or give one to a crystal that really has none."], "caution": "Some of these results are doubtful; see the notes after them.", "structure": {"cell": {"a": 9.533, "b": 6.738, "c": 7.644, "beta": 110.8}, "sites": [["Mn", "2a", 0, 0, 0], ["Mn", "2b", 0, 0.0251, 0.5], ["Mn", "4c", 0.1572, 0.536, 0.1573], ["Mn", "4c", 0.1682, 0.5298, 0.6674], ["O", "2a", 0, 0.7265, 0], ["F", "2a", 0, 0.3025, 0], ["F", "4c", 0.064, 0.5276, 0.3694], ["F", "4c", 0.0958, 0.0207, 0.2896], ["F", "4c", 0.1675, 0.2225, 0.6632], ["F", "4c", 0.1758, 0.8369, 0.6694], ["F", "4c", 0.226, 0.0179, 0.0326]], "relaxed_in": "r²SCAN+U (U = 1.7 eV on Mn)", "starting_structure": "a calculated one from the Alexandria database"}, "values": {"sites": {"Mn1": {"Vzz_1e21_V_per_m2": 2.31, "asymmetry": 0.21, "Vzz_axis": "along b (along its bonds to F and O)", "isotope": "55Mn", "quadrupole_coupling_size_MHz": 18.4, "highest_NQR_line_MHz": 5.48}, "Mn2": {"Vzz_1e21_V_per_m2": 2.85, "asymmetry": 0.79, "Vzz_axis": "along b", "isotope": "55Mn", "quadrupole_coupling_size_MHz": 22.8, "highest_NQR_line_MHz": 6.24}, "Mn3": {"Vzz_1e21_V_per_m2": 3.4, "asymmetry": 0.95, "Vzz_axis": "towards a neighbouring F", "isotope": "55Mn", "quadrupole_coupling_size_MHz": 27.1, "highest_NQR_line_MHz": 7.23}, "Mn4": {"Vzz_1e21_V_per_m2": 3.5, "asymmetry": 0.48, "Vzz_axis": "at 89° to its shortest bond (to F)", "isotope": "55Mn", "quadrupole_coupling_size_MHz": 28.0, "highest_NQR_line_MHz": 8.05}, "O": {"Vzz_1e21_V_per_m2": 12.3, "asymmetry": 0.42, "isotope": "17O", "quadrupole_coupling_size_MHz": 7.6, "highest_NQR_line_MHz": 2.21}, "F1": {"Vzz_1e21_V_per_m2": 7.86, "asymmetry": 0.74}, "F2": {"Vzz_1e21_V_per_m2": -5.77, "asymmetry": 0.38}, "F3": {"Vzz_1e21_V_per_m2": -6.58, "asymmetry": 0.48}, "F4": {"Vzz_1e21_V_per_m2": -5.49, "asymmetry": 0.26}, "F5": {"Vzz_1e21_V_per_m2": -5.87, "asymmetry": 0.23}, "F6": {"Vzz_1e21_V_per_m2": -6.75, "asymmetry": 0.56}}}, "ground_state": {"method": "r²SCAN+U", "program": "dft", "energy_above_hull_meV_per_atom": 27, "magnetic_order": "ferrimagnetic"}, "notes_on_the_results": {"notes": ["By Löwdin's projections, Mn2's d orbitals hold 5.18 electrons, and dxy + dx²−y² − (dxz + dyz)/2 − dz² is +0.01, with z along the axis of Vzz; Mn3's d orbitals hold 5.15 electrons, and dxy + dx²−y² − (dxz + dyz)/2 − dz² is 0.00, with z along the axis of Vzz; Mn4's d orbitals hold 5.19 electrons, and dxy + dx²−y² − (dxz + dyz)/2 − dz² is +0.02, with z along the axis of Vzz. These counts move charge from anions to cations, so they compare only between sites with like neighbours, and to about 0.03 electron. A positive imbalance makes Vzz more positive, but uneven p orbitals, which aren't counted, often outweigh it.", "Where the asymmetry is near 1, Vzz's sign and axis say little.", "The remaining notes are on the crystal's structure and ground state.", "Another structure of this formula, one from the Materials Project in space group P-1, lies 16 meV per atom below the crystal.", "The electrons with a U may settle in several states, and this is the lowest that a search found in this cell."]}, "run_times": {"this_property": ["r²SCAN+U single point with electric field gradients (18 atoms, 192 k-points, spin-polarised): 61 s on 16 vCPUs (AMD EPYC).", "r²SCAN+U single point (18 atoms, 192 k-points, spin-polarised): 72 s on 16 vCPUs (AMD EPYC).", "Together these used 35 vCPU-minutes."]}}